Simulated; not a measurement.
{"formula": "CoBr3", "space_group": "C2/m", "property": "Bader charges", "method": {"name": "r²SCAN+U+rVV10 (U = 2.3 eV on Co), with Bader's analysis of the density", "program": "our DFT code", "known_error": "In our tests on over 100 crystals, our DFT code's and VASP's mean charges of an element differed by 0.01 e in the median, and by about 0.3 e at most, in perchlorates, where our DFT code's match a calculation with all the electrons."}, "notes": ["A Bader charge is not an oxidation state: in a salt it's usually smaller, and in an alloy it also counts how the atoms share the space.", "Our own script averages the atoms' charges, and gives any maximum of the density on a bond between two like atoms of a non-metal or metalloid to those atoms.", "Electrons between the atoms, as in an electride, count as an atom's unless the density has a maximum there.", "The remaining notes are on the crystal's structure and ground state.", "r²SCAN+U+rVV10 can choose the wrong magnetic order, or give one to a crystal that really has none."], "caution": "The crystal's structure or ground state is in some doubt; see the notes after the results.", "values": {"mean_charges_e": {"Co": 1.11, "Br": -0.37}, "mean_basin_volumes_Å3": {"Co": 10.6, "Br": 30.5}}, "structure": {"cell": {"a": 6.241, "b": 11.03, "c": 6.319, "beta": 110.23}, "sites": [["Co", "4g", 0, 0.1656, 0], ["Br", "4i", 0.2263, 0, 0.2527], ["Br", "8j", 0.2456, 0.1748, 0.7574]], "relaxed_in": "r²SCAN+U+rVV10 (U = 2.3 eV on Co)", "starting_structure": "a calculated one from the Open Quantum Materials Database"}, "ground_state": {"method": "r²SCAN+U+rVV10", "program": "our DFT code", "energy_above_hull_meV_per_atom": 151, "magnetic_order": "ferromagnetic", "kind_of_order_is_decided_in_this_method": false}, "notes_on_the_results": {"notes": ["The remaining notes are on the crystal's structure and ground state.", "The crystal's relaxation began in space group P-1 with 8 atoms in the primitive cell, and ended within 0.03 Å of the higher symmetry of space group C2/m.", "The magnetic order is undecided, since the lowest states are too close to rank with confidence.", "The crystal comes out as a metal with its U, which suits insulators: a U favours moments, and an order of charges or orbitals that would open a gap can be missed."]}, "run_times": {"this_property": ["Our DFT code, r²SCAN+U+rVV10 single point with Bader charges (8 atoms, 504 k-points, spin-polarised): 93 s on 16 vCPUs (Intel Xeon)."]}}